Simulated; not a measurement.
{"series": "Wurtzites with 4 B on cation sites, in a cell of 48 formula units, as a film at +1% strain", "what_changes": "the host", "about": "These values are gathered from the members' own records, and the series may have further members that aren't given here. A pair of members is compared in the methods that have both. The methods disagree on it if two put it in opposite orders, each by more than any stated margin, and it's otherwise too close to tell if one is within that margin. Signs are counted likewise. A percentage is null where the mean size is within the margin. Agreement between methods doesn't show that they're right.", "quantities": [{"quantity": "the wurtzite phase's gap, in eV", "methods_and_checks": ["DFT, from structures that the learned potential PET-MAD proposed. Each semilocal functional has its own relaxations, and any other method is a single point on those of r²SCAN+rVV10. A film is a bulk cell, strained from its own composition's stress-free wurtzite phase. The gap counts a defect's level. The nearest checks against measurements follow. The HSE06 gap, against AlScN, AlBN, AlYN and ZnMgO films: 12% off on 13 values (mark 10%); the changes are 39% off; 7 of 8 go the right way. This missed our marks."], "members": [{"member": "AlN", "r²SCAN+rVV10": 4.74, "r²SCAN": 4.75, "PBEsol": 3.97, "LDA": 4.26, "HSE06": 5.49}, {"member": "GaN", "r²SCAN+rVV10": 2.5, "r²SCAN": 2.49, "PBEsol": 2.03, "LDA": 2.27, "HSE06": 3.39}, {"member": "Al0.75Sc0.25N", "r²SCAN+rVV10": 2.44, "r²SCAN": 2.47, "PBEsol": 2.07, "LDA": 2.03, "HSE06": 3.28}, {"member": "Al0.67Sc0.33N", "r²SCAN+rVV10": 2.69, "r²SCAN": 2.71, "PBEsol": 2.25, "LDA": 2.21, "HSE06": 3.55}], "agreement": {"margin": 0.03, "all methods": {"on_each_member's_sign": {"agree": 4, "disagree": 0}, "on_each_pair's_order": {"agree": 4, "disagree": 2}}, "r²SCAN against r²SCAN+rVV10": {"on_each_member's_sign": {"agree": 4, "disagree": 0}, "on_each_pair's_order": {"agree": 5, "disagree": 0, "too_close_to_tell": 1}, "mean_difference": 0.0125, "mean_absolute_difference_as_percent_of_the_mean_size": 0.6, "mean_absolute_difference_in_changes_between_members_as_percent_of_their_mean_size": 1.8}, "PBEsol against r²SCAN+rVV10": {"on_each_member's_sign": {"agree": 4, "disagree": 0}, "on_each_pair's_order": {"agree": 5, "disagree": 1}, "mean_difference": -0.513, "mean_absolute_difference_as_percent_of_the_mean_size": 16.6, "mean_absolute_difference_in_changes_between_members_as_percent_of_their_mean_size": 17.3}, "LDA against r²SCAN+rVV10": {"on_each_member's_sign": {"agree": 4, "disagree": 0}, "on_each_pair's_order": {"agree": 5, "disagree": 1}, "mean_difference": -0.4, "mean_absolute_difference_as_percent_of_the_mean_size": 12.9, "mean_absolute_difference_in_changes_between_members_as_percent_of_their_mean_size": 11.6}, "HSE06 against r²SCAN+rVV10": {"on_each_member's_sign": {"agree": 4, "disagree": 0}, "on_each_pair's_order": {"agree": 6, "disagree": 0}, "mean_difference": 0.835, "mean_absolute_difference_as_percent_of_the_mean_size": 27.0, "mean_absolute_difference_in_changes_between_members_as_percent_of_their_mean_size": 6.2}}}, {"quantity": "the barrier to uniform reversal by the layered hexagonal structure, in meV per formula unit", "methods_and_checks": ["DFT, from structures that the learned potential PET-MAD proposed. Each semilocal functional has its own relaxations, and any other method is a single point on those of r²SCAN+rVV10. A film is a bulk cell, strained from its own composition's stress-free wurtzite phase. A barrier is its top over the starting state, so it leaves out the larger climb from any lower structure on the way. Barriers have no measured values. The nearest checks against measurements follow, for r²SCAN+rVV10. The steepest slope of a uniform reversal's energy against its polarisation, in stress-free cells, against alloy films' coercive fields: 4.0 times as large on 9 values (mark 50%). This missed our marks. In clamped AlScN it's 6 times. Films switch by nuclei and moving walls. That slope's relative changes, against those of coercive fields: the changes are 39% off; 12 of 14 go the right way. This met our marks."], "members": [{"member": "AlN", "r²SCAN+rVV10": 341.2, "r²SCAN": 343.4, "PBEsol": 315.7, "LDA": 324.6, "HSE06": 338.1}, {"member": "GaN", "r²SCAN+rVV10": 449.5, "r²SCAN": 439.4, "PBEsol": 435.1, "LDA": 460.5, "HSE06": 444.8}, {"member": "Al0.75Sc0.25N", "r²SCAN+rVV10": 171.3, "r²SCAN": 181.2, "PBEsol": 138.0, "LDA": 132.4, "HSE06": 173.0}, {"member": "Al0.67Sc0.33N", "note": "No value, as the reversed state had 1 of its 24 columns turn back."}], "agreement": {"margin": 2.0, "all methods": {"on_each_member's_sign": {"agree": 3, "disagree": 0}, "on_each_pair's_order": {"agree": 3, "disagree": 0}}, "r²SCAN against r²SCAN+rVV10": {"on_each_member's_sign": {"agree": 3, "disagree": 0}, "on_each_pair's_order": {"agree": 3, "disagree": 0}, "mean_difference": 0.667, "mean_absolute_difference_as_percent_of_the_mean_size": 2.3, "mean_absolute_difference_in_changes_between_members_as_percent_of_their_mean_size": 7.2}, "PBEsol against r²SCAN+rVV10": {"on_each_member's_sign": {"agree": 3, "disagree": 0}, "on_each_pair's_order": {"agree": 3, "disagree": 0}, "mean_difference": -24.4, "mean_absolute_difference_as_percent_of_the_mean_size": 7.6, "mean_absolute_difference_in_changes_between_members_as_percent_of_their_mean_size": 6.8}, "LDA against r²SCAN+rVV10": {"on_each_member's_sign": {"agree": 3, "disagree": 0}, "on_each_pair's_order": {"agree": 3, "disagree": 0}, "mean_difference": -14.8, "mean_absolute_difference_as_percent_of_the_mean_size": 6.9, "mean_absolute_difference_in_changes_between_members_as_percent_of_their_mean_size": 17.9}, "HSE06 against r²SCAN+rVV10": {"on_each_member's_sign": {"agree": 3, "disagree": 0}, "on_each_pair's_order": {"agree": 3, "disagree": 0}, "mean_difference": -2.03, "mean_absolute_difference_as_percent_of_the_mean_size": 1.0, "mean_absolute_difference_in_changes_between_members_as_percent_of_their_mean_size": 2.3}}}, {"quantity": "the barrier on the lowest free path found, in meV per formula unit", "methods_and_checks": ["DFT, from structures that the learned potential PET-MAD proposed. Each semilocal functional has its own relaxations, and any other method is a single point on those of r²SCAN+rVV10. A film is a bulk cell, strained from its own composition's stress-free wurtzite phase. A barrier is its top over the starting state, so it leaves out the larger climb from any lower structure on the way. On a free path the rows of atoms needn't reverse in step, so its barrier depends on the cell's size. The main method is r²SCAN+rVV10. The other methods have only the saddle that is highest in the main one. Barriers have no measured values. The nearest checks against measurements follow, for r²SCAN+rVV10. The steepest slope of a uniform reversal's energy against its polarisation, in stress-free cells, against alloy films' coercive fields: 4.0 times as large on 9 values (mark 50%). This missed our marks. In clamped AlScN it's 6 times. Films switch by nuclei and moving walls. That slope's relative changes, against those of coercive fields: the changes are 39% off; 12 of 14 go the right way. This met our marks."], "members": [{"member": "AlN", "r²SCAN+rVV10": 81.9, "r²SCAN": 78.3, "PBEsol": 80.2, "LDA": 83.6, "HSE06": 78.9}, {"member": "GaN", "r²SCAN+rVV10": 113.3, "r²SCAN": 106.9, "PBEsol": 108.2, "LDA": 115.9, "HSE06": 105.2}, {"member": "Al0.75Sc0.25N", "r²SCAN+rVV10": 51.2, "r²SCAN": 52.2, "PBEsol": 42.7, "LDA": 37.4, "HSE06": 49.3}, {"member": "Al0.67Sc0.33N", "note": "No value, for a reason that its own record gives."}], "agreement": {"margin": 2.0, "all methods": {"on_each_member's_sign": {"agree": 3, "disagree": 0}, "on_each_pair's_order": {"agree": 3, "disagree": 0}}, "r²SCAN against r²SCAN+rVV10": {"on_each_member's_sign": {"agree": 3, "disagree": 0}, "on_each_pair's_order": {"agree": 3, "disagree": 0}, "mean_difference": -3.0, "mean_absolute_difference_as_percent_of_the_mean_size": 4.5, "mean_absolute_difference_in_changes_between_members_as_percent_of_their_mean_size": 11.9}, "PBEsol against r²SCAN+rVV10": {"on_each_member's_sign": {"agree": 3, "disagree": 0}, "on_each_pair's_order": {"agree": 3, "disagree": 0}, "mean_difference": -5.1, "mean_absolute_difference_as_percent_of_the_mean_size": 6.2, "mean_absolute_difference_in_changes_between_members_as_percent_of_their_mean_size": 11.0}, "LDA against r²SCAN+rVV10": {"on_each_member's_sign": {"agree": 3, "disagree": 0}, "on_each_pair's_order": {"agree": 3, "disagree": 0}, "mean_difference": -3.17, "mean_absolute_difference_as_percent_of_the_mean_size": 7.3, "mean_absolute_difference_in_changes_between_members_as_percent_of_their_mean_size": 26.4}, "HSE06 against r²SCAN+rVV10": {"on_each_member's_sign": {"agree": 3, "disagree": 0}, "on_each_pair's_order": {"agree": 3, "disagree": 0}, "mean_difference": -4.33, "mean_absolute_difference_as_percent_of_the_mean_size": 5.3, "mean_absolute_difference_in_changes_between_members_as_percent_of_their_mean_size": 10.0}}}, {"quantity": "the polarisation that reverses by the layered hexagonal structure, in μC/cm²", "methods_and_checks": ["DFT, from structures that the learned potential PET-MAD proposed. Each semilocal functional has its own relaxations, and any other method is a single point on those of r²SCAN+rVV10. A film is a bulk cell, strained from its own composition's stress-free wurtzite phase. The nearest checks against measurements follow, for r²SCAN+rVV10. The polarisation, against the remanent one of AlScN, AlBN, AlYN, AlGdN, GaScN and ZnMgO films: 7% off on 15 values (mark 10%); the changes are 37% off; 6 of 6 go the right way. This met our marks."], "members": [{"member": "AlN", "r²SCAN+rVV10": 134.3, "r²SCAN": 134.1, "PBEsol": 132.8, "LDA": 134.9}, {"member": "GaN", "r²SCAN+rVV10": 134.6, "r²SCAN": 134.0, "PBEsol": 134.2, "LDA": 136.9}, {"member": "Al0.75Sc0.25N", "r²SCAN+rVV10": 116.1, "r²SCAN": 116.6, "PBEsol": 114.5, "LDA": 115.3}, {"member": "Al0.67Sc0.33N", "note": "No value, as the reversed state had 1 of its 24 columns turn back."}], "agreement": {"margin": 0.3, "all methods": {"on_each_member's_sign": {"agree": 3, "disagree": 0}, "on_each_pair's_order": {"agree": 2, "disagree": 0, "too_close_to_tell": 1}}, "r²SCAN against r²SCAN+rVV10": {"on_each_member's_sign": {"agree": 3, "disagree": 0}, "on_each_pair's_order": {"agree": 2, "disagree": 0, "too_close_to_tell": 1}, "mean_difference": -0.1, "mean_absolute_difference_as_percent_of_the_mean_size": 0.3, "mean_absolute_difference_in_changes_between_members_as_percent_of_their_mean_size": 5.9}, "PBEsol against r²SCAN+rVV10": {"on_each_member's_sign": {"agree": 3, "disagree": 0}, "on_each_pair's_order": {"agree": 2, "disagree": 0, "too_close_to_tell": 1}, "mean_difference": -1.17, "mean_absolute_difference_as_percent_of_the_mean_size": 0.9, "mean_absolute_difference_in_changes_between_members_as_percent_of_their_mean_size": 6.5}, "LDA against r²SCAN+rVV10": {"on_each_member's_sign": {"agree": 3, "disagree": 0}, "on_each_pair's_order": {"agree": 2, "disagree": 0, "too_close_to_tell": 1}, "mean_difference": 0.7, "mean_absolute_difference_as_percent_of_the_mean_size": 1.0, "mean_absolute_difference_in_changes_between_members_as_percent_of_their_mean_size": 16.8}}}]}